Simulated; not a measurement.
{"formula": "NaAgF4", "space_group": "I4/mcm", "property": "surface energy and band edges", "of": {"face": "(1 0 0)", "termination": "2 F, with NaAg at 0.98 Å beneath it as cut"}, "method": {"name": "r²SCAN on a slab, with HSE06 for the band edges that are marked so", "program": "dft", "known_error": "In our tests on ten faces, ionisation energies were on average 0.4 eV off in HSE06 and 0.8 in r²SCAN, and up to 1.1 and 1.7 too low (MgO), and seven faces' affinities 0.3 and 0.4 eV off on average, and up to 0.9 and 1.2; the surface energy is untested."}, "notes": ["The cut breaks 13.9 Na–F (2.39 Å) bonds per nm², for the two new faces together.", "The slab is bare and stoichiometric. A learned potential (PET-OMat) chose its cut and starting positions, from which r²SCAN relaxed it, with its middle held. A reconstruction may have been missed.", "The remaining notes are on the crystal's structure and ground state.", "In our tests on oxides and fluorides of Cu or Ag that is beyond divalent, the gap in r²SCAN was typically 45 to 65% narrower than HSE06's, which may itself be too wide."], "structure": {"cell": {"a": 5.498, "c": 10.462}, "sites": [["Na", "4a", 0, 0, 0.25], ["Ag", "4d", 0, 0.5, 0], ["F", "16l", 0.1791, 0.6791, 0.1273]], "relaxed_in": "r²SCAN", "starting_structure": "a measured one from the Crystallography Open Database", "slab": {"atoms": 72, "thickness_A": 16.5, "surface_cell": {"a": 5.5, "b": 10.46, "gamma": 90.0}}}, "values": {"surface_energy_J_per_m2": 0.3, "ionisation_energy_eV": 9.07, "electron_affinity_eV": 7.23, "ionisation_energy_hse06_eV": 10.28, "electron_affinity_hse06_eV": 6.83, "gap_at_face_eV": 1.84, "tensile_surface_stress_averaged_over_directions_N_per_m": 0.2, "outer_atoms_move_out_from_slab_middle_A": {"F": -0.06}}, "ground_state": {"method": "r²SCAN", "program": "dft", "energy_above_hull_meV_per_atom": 0, "magnetic_order": "none"}, "run_times": {"this_property": ["The learned potential PET-OMat, first guess at the structure, which DFT may not use (12 atoms): 7 s on 4 vCPUs (Intel Xeon).", "The learned potential PET-OMat, screening and relaxations of candidate slabs, 3 runs (at most 128 atoms): from 1.7 min (1 face) to 9.2 min (12 faces) on 16 vCPUs (AMD EPYC), summing to 14 min.", "r²SCAN relaxation in a fixed cell, 7 runs (cell with vacuum): from 8 s (36 atoms, 9 k-points, 2 steps) to 31 s (72 atoms, 9 k-points, 5 steps) on 16 vCPUs (AMD EPYC), summing to 2.3 min.", "r²SCAN relaxation in a fixed cell (24 atoms, 9 k-points, cell with vacuum, 6 steps): 33 s on 4 vCPUs (AMD EPYC).", "r²SCAN single point, 12 runs: from 9 s (12 atoms, 80 k-points) to 48 s (48 atoms, 8 k-points, cell with vacuum) on 4 vCPUs (AMD EPYC), summing to 4.4 min.", "r²SCAN single point, 3 runs (cell with vacuum): from 19 s (48 atoms, 12 k-points) to 30 s (72 atoms, 12 k-points) on 16 vCPUs (AMD EPYC), summing to 70 s.", "r²SCAN single point with band energies, 4 runs (cell with vacuum): from 18 s (36 atoms, 16 k-points, bands at 17 k-points) to 49 s (72 atoms, 12 k-points, bands at 16 k-points) on 16 vCPUs (AMD EPYC), summing to 2.2 min.", "r²SCAN single point with band energies (12 atoms, 75 k-points, bands at 1 k-point): 6 s on 4 vCPUs (AMD EPYC).", "HSE06 single point with band energies (12 atoms, 75 k-points, bands at 3 k-points): 16 s on 16 vCPUs (AMD EPYC).", "HSE06 single point, 4 runs (cell with vacuum): from 18 s (24 atoms, 9 k-points) to 72 s (48 atoms, 6 k-points) on 16 vCPUs (AMD EPYC), summing to 2.8 min.", "Together these used 6.3 vCPU-hours.", "These runs were for 4 cuts of its faces together."]}}